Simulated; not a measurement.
{"subject": "A step of wet etching: the Si–N bond of Si(OH)₃–NH₂, attacked in water by NH₂OH, by its O, with 3 further water molecules", "context": "The cluster is a free molecule that stands for one site of silicon nitride, with no lattice to hold it. The etchant is met in hydroxylamine strippers. Clusters and etchants are crossed systematically, so this needn't be a workable etch, and one step's rate isn't a film's etch rate.", "cluster_smiles": "O[Si:1](O)(O)[NH2:2]", "etchant_smiles": "[OH:3]N", "numbered_atoms": "1 is the centre, 2 leaves it, and 3 or an atom like it attacks. Protons on N, O, S and halogens are free to move, so the names are of the starting forms.", "total_charge": 0, "method": {"search": "A learned potential (OrbMol-v2), with a correction for the solvent that we fitted to DFT, searched at random for the complexes, intermediates and saddles, with protons passing directly or by way of the other molecules. It kept only paths on which the named etchant breaks the named bond, though a water may bind the centre too, and which leave the cluster's other bonds whole. So an attack by another of the molecules, on another bond or on a capping group may be faster. Most of that search ran on a quicker network that we taught to copy the potential, which then refined the lowest. All structures are closed shells, so no path by way of radicals, or of the solid's own electrons and holes, was searched.", "structures_and_vibrations": "B3LYP-D4 in PySCF, in a C-PCM continuum of water with SMD's radii (but at least 2 Å for metals), then converged the lowest candidates, followed each saddle downhill to both its ends by relaxations in short steps, and gave the vibrations, by differences of its forces. Its basis is def2-SVP on H to F, and def2-TZVP on heavier atoms without the main groups' f functions, with diffuse functions on N, chalcogens and halogens. Every structure, vibration and energy here is from DFT or beyond. ", "energies": "Final energies are single points by PySCF, in the def2-TZVPD basis with density fitting, in SMD's continuum of water at 25 °C, with SMD18's radii for Br and I and at least 2 Å for each metal. Elements past Kr have def2's scalar-relativistic core potentials, and there is no other relativity, no spin–orbit coupling and no counterpoise correction. The second continuum is C-PCM, with 1.2 times the van der Waals radii (1.32 Å for H, and at least 2.4 Å for metals) and no surface tensions. The values in a vacuum are on the same structures. There most ions with two or more negative charges don't bind their last electrons, which only the basis holds in. CCSD(T) is a composite estimate of its basis limit in a vacuum, with ωB97M-V's solvation energy added: Hartree–Fock in quadruple zeta, MP2's correlation extrapolated from triple and quadruple zeta (both by PySCF), and Psi4's DLPNO-CCSD(T) less its local MP2 in triple zeta, with its normal cut-offs, but for a tight one on pairs and looser ones on triples. The bases are jun-cc-pV(n+d)Z for H, B to F and Al to Cl, cc-pwCVnZ for the d block, and aug-cc-pwCVnZ less its highest diffuse shell for the heavier p block, with core potentials from Cu on. The d block's outer cores and the heavier p block's d shells are correlated, and other cores are frozen. On 14 small reactions of ours, the local approximation was 0.014 eV (0.6% of their mean size) from canonical CCSD(T) on average, and at most 0.04 eV (3%), and bound every complex a little too weakly.", "charges_and_bond_orders": "Charges, Wiberg's bond orders (both in intrinsic atomic orbitals) and frontier levels are ωB97M-V's in SMD. Atoms are numbered by their lines in that point's own structure, and angles are in degrees.", "free_energies": "A free energy adds to each method's energy the zero-point and thermal terms of a rigid rotor and harmonic oscillator, with Grimme's free-rotor entropy for soft modes, at 1 mol/L. Each state is the lowest arrangement that was found for it, with no symmetry number or entropy of conformers, so values are for one bond. Changes of conformer and of hydrogen bonds, the moves of protons away from an intermediate's centre or within the reactants' and products' complexes, and a metal's uptake of water are all taken to be fast.", "barriers_and_rates": "The barrier is the largest rise in free energy along the path, from the separate reactants, their complex, or any intermediate that is reached before that rise's top. B3LYP-D4, with estimated thermal terms, judges which minima off the path are so reached. But where such a minimum seemed deep enough to raise the barrier, and its way in lay within about 30 kJ/mol of that top, ωB97M-V at 25 °C settles it for all methods. Every method's barrier is along the path that is lowest by ωB97M-V, which needn't be its own lowest. Rates are Eyring's, with no tunnelling or recrossing. The continuum is that of pure water at 25 °C at every temperature, which is a rough stand-in for a hot or concentrated bath, and its own entropy is counted in the energy. Bringing molecules together costs a gas's entropy here, so a barrier from the separate reactants probably grows too fast with temperature, by roughly 15 kJ/mol in 100 K, and these rates give no reliable activation energy. One sort of minimum off the path doesn't count towards the barrier: one with another of the molecules on its centre, if breaking the named bond from there was found to be clearly easier than returning to the path."}, "known_errors": "These calculations missed their check against measurements, in every method. On 31 measured rates of molecules in water, ωB97M-V's barriers are 13 kJ/mol (17%) off on average, which is over a hundredfold in rate. It orders 49 of 53 clearly different pairs of molecules' rates rightly, but its differences are about as far off as the measured ones are large. Against 19 etch rates of Si, Ge and their compounds, each taken as one site's barrier, it's 27 kJ/mol (30%) off, and orders only 16 of 21 clear pairs rightly, so it doesn't predict selectivities. Its 22 activation energies are 30 kJ/mol (51%) too low on average. No molecule tested an oxidation, fluoride's attack on Si, or any bond of Si or Ge but Si–O, and nothing tested HfO₂, ZrO₂, a low-k film or any III–V compound but AlN. For Si–N bonds, ωB97M-V's barriers are 38 kJ/mol (40%) too low on average against six etch rates of silicon nitride, and they wrongly make it faster than silica in dilute HF. In our own tests, three new searches in place of the one, with an earlier and less thorough way of following them up, moved 102 barriers by 4 kJ/mol (6%) on average, 13 of them by over 10, and by at most 26. Converging and vibrating the structures again in a triple-zeta basis on every atom moved 21 smaller cases' barriers by 1.2 kJ/mol (1.4%) on average, and by at most 4. The forces leave out the grid's response. Adding it, on a finer grid, moved 34 structures' free energies by 0.3 kJ/mol on average (0.4% of a typical barrier), and by at most 3.", "separate_reactants": {"about": "The zero of every level is the cluster alone at 1 mol/L, and the etchant together with its waters at 1 mol/L, each in the continuum.", "cluster": {"centre": "Si2", "centre's_charge": 1.91, "centre's_neighbours": [{"atoms": "Si2–N1", "group": "NH₂, which leaves", "length_ang": 1.694, "bond_order": 0.83, "charge": -1.07, "hydrogen_bonds_accepted": 0}, {"atoms": "Si2–O3", "group": "OH", "length_ang": 1.649, "bond_order": 0.73, "charge": -0.92, "hydrogen_bonds_accepted": 0, "angle_from_the_leaving_atom": 118}, {"atoms": "Si2–O4", "group": "OH", "length_ang": 1.646, "bond_order": 0.74, "charge": -0.92, "hydrogen_bonds_accepted": 0, "angle_from_the_leaving_atom": 104}, {"atoms": "Si2–O5", "group": "OH", "length_ang": 1.644, "bond_order": 0.73, "charge": -0.92, "hydrogen_bonds_accepted": 0, "angle_from_the_leaving_atom": 111}], "highest_filled_eV": -10.012, "lowest_empty_eV": 0.642}, "etchant_with_its_waters": {"molecules": "H₃NO + 3 H₂O", "highest_filled_eV": -10.059}}, "mechanism": "associative: the centre takes a new group, and the bond breaks afterwards", "lowest_path_found": [{"point": "the reactants' complex", "molecules": "SiH₅NO₃ + H₃NO + 3 H₂O", "free_energy_at_25_C_kJ_per_mol": {"ωB97M-V": 25.7, "PBE0-D3(BJ)": 15.0, "r²SCAN-D4": 10.9, "LC-ωPBE-D3(BJ)": 24.1, "CCSD(T)": 26.5, "ωB97M-V in C-PCM": 28.3}, "energy_without_thermal_terms_by_ωB97M-V_kJ_per_mol": -44.1, "centre": "Si2", "centre's_charge": 1.87, "centre's_neighbours": [{"atoms": "Si2–N5", "group": "NH₃, which leaves", "length_ang": 1.861, "bond_order": 0.49, "charge": -0.81, "hydrogen_bonds_accepted": 0}, {"atoms": "Si2–O1", "group": "OH", "length_ang": 1.631, "bond_order": 0.77, "charge": -0.94, "hydrogen_bonds_accepted": 0, "angle_from_the_leaving_atom": 102}, {"atoms": "Si2–O3", "group": "OH", "length_ang": 1.631, "bond_order": 0.78, "charge": -0.96, "hydrogen_bonds_accepted": 0, "angle_from_the_leaving_atom": 104}, {"atoms": "Si2–O4", "group": "O", "length_ang": 1.575, "bond_order": 1.0, "charge": -1.08, "hydrogen_bonds_accepted": 2, "angle_from_the_leaving_atom": 106}]}, {"point": "saddle 1", "what": "Between the two ends of its descents, Si2–O6 forms.", "unstable_mode_per_cm": "147i", "that_mode_mostly_changes": ["Si2–O6"], "free_energy_at_25_C_kJ_per_mol": {"ωB97M-V": 50.3, "PBE0-D3(BJ)": 46.1, "r²SCAN-D4": 36.3, "LC-ωPBE-D3(BJ)": 50.9, "CCSD(T)": 55.6, "ωB97M-V in C-PCM": 60.4}, "energy_without_thermal_terms_by_ωB97M-V_kJ_per_mol": -28.6, "centre": "Si2", "centre's_charge": 1.82, "centre's_neighbours": [{"atoms": "Si2–N5", "group": "NH₃, which leaves", "length_ang": 1.903, "bond_order": 0.46, "charge": -0.77, "hydrogen_bonds_accepted": 0}, {"atoms": "Si2–O1", "group": "OH", "length_ang": 1.65, "bond_order": 0.73, "charge": -0.94, "hydrogen_bonds_accepted": 0, "angle_from_the_leaving_atom": 92}, {"atoms": "Si2–O3", "group": "OH", "length_ang": 1.661, "bond_order": 0.71, "charge": -0.93, "hydrogen_bonds_accepted": 0, "angle_from_the_leaving_atom": 92}, {"atoms": "Si2–O4", "group": "O", "length_ang": 1.583, "bond_order": 0.98, "charge": -1.12, "hydrogen_bonds_accepted": 2, "angle_from_the_leaving_atom": 101}, {"atoms": "Si2–O6", "group": "O(N)", "length_ang": 2.354, "bond_order": 0.21, "charge": -0.66, "hydrogen_bonds_accepted": 1, "angle_from_the_leaving_atom": 172}]}, {"point": "intermediate 1", "what": "an adduct", "molecules": "SiH₈N₂O₄ + 3 H₂O", "free_energy_at_25_C_kJ_per_mol": {"ωB97M-V": 23.4, "PBE0-D3(BJ)": 18.7, "r²SCAN-D4": 11.6, "LC-ωPBE-D3(BJ)": 17.8, "CCSD(T)": 25.1, "ωB97M-V in C-PCM": 34.6}, "energy_without_thermal_terms_by_ωB97M-V_kJ_per_mol": -46.5, "centre": "Si2", "centre's_charge": 1.81, "centre's_neighbours": [{"atoms": "Si2–N5", "group": "NH₃, which leaves", "length_ang": 1.967, "bond_order": 0.41, "charge": -0.76, "hydrogen_bonds_accepted": 0}, {"atoms": "Si2–O1", "group": "OH", "length_ang": 1.686, "bond_order": 0.67, "charge": -0.9, "hydrogen_bonds_accepted": 1, "angle_from_the_leaving_atom": 87}, {"atoms": "Si2–O3", "group": "O", "length_ang": 1.612, "bond_order": 0.87, "charge": -1.06, "hydrogen_bonds_accepted": 3, "angle_from_the_leaving_atom": 93}, {"atoms": "Si2–O4", "group": "OH", "length_ang": 1.675, "bond_order": 0.7, "charge": -0.93, "hydrogen_bonds_accepted": 0, "angle_from_the_leaving_atom": 87}, {"atoms": "Si2–O6", "group": "O(N)", "length_ang": 1.891, "bond_order": 0.45, "charge": -0.64, "hydrogen_bonds_accepted": 0, "angle_from_the_leaving_atom": 174}]}, {"point": "saddle 2", "what": "Between the two ends of its descents, H12 moves from N7 to O3.", "unstable_mode_per_cm": "961i", "that_mode_mostly_changes": ["O3–H12", "N7–H12"], "free_energy_at_25_C_kJ_per_mol": {"ωB97M-V": 22.1, "PBE0-D3(BJ)": 14.4, "r²SCAN-D4": 5.8, "LC-ωPBE-D3(BJ)": 14.4, "CCSD(T)": 24.2, "ωB97M-V in C-PCM": 32.0}, "energy_without_thermal_terms_by_ωB97M-V_kJ_per_mol": -40.0, "note": "By ωB97M-V, with the thermal terms, it lies under a neighbouring minimum, and so is no barrier from that side.", "centre": "Si2", "centre's_charge": 1.83, "centre's_neighbours": [{"atoms": "Si2–N5", "group": "NH₃, which leaves", "length_ang": 1.958, "bond_order": 0.43, "charge": -0.76, "hydrogen_bonds_accepted": 0}, {"atoms": "Si2–O1", "group": "OH", "length_ang": 1.682, "bond_order": 0.68, "charge": -0.9, "hydrogen_bonds_accepted": 1, "angle_from_the_leaving_atom": 87}, {"atoms": "Si2–O3", "group": "O", "length_ang": 1.64, "bond_order": 0.78, "charge": -0.99, "hydrogen_bonds_accepted": 3, "angle_from_the_leaving_atom": 91}, {"atoms": "Si2–O4", "group": "OH", "length_ang": 1.671, "bond_order": 0.71, "charge": -0.92, "hydrogen_bonds_accepted": 0, "angle_from_the_leaving_atom": 87}, {"atoms": "Si2–O6", "group": "O(N)", "length_ang": 1.849, "bond_order": 0.5, "charge": -0.66, "hydrogen_bonds_accepted": 0, "angle_from_the_leaving_atom": 178}], "other_changing_bonds": [{"atoms": "O3–H12", "length_ang": 1.279, "bond_order": 0.36}, {"atoms": "N7–H12", "length_ang": 1.228, "bond_order": 0.49}]}, {"point": "intermediate 2", "what": "an adduct", "molecules": "SiH₈N₂O₄ + 3 H₂O", "free_energy_at_25_C_kJ_per_mol": {"ωB97M-V": -2.5, "PBE0-D3(BJ)": -0.4, "r²SCAN-D4": -8.2, "LC-ωPBE-D3(BJ)": -1.2, "CCSD(T)": -3.1, "ωB97M-V in C-PCM": 4.6}, "energy_without_thermal_terms_by_ωB97M-V_kJ_per_mol": -74.2, "centre": "Si2", "centre's_charge": 1.85, "centre's_neighbours": [{"atoms": "Si2–N5", "group": "NH₃, which leaves", "length_ang": 1.969, "bond_order": 0.41, "charge": -0.76, "hydrogen_bonds_accepted": 0}, {"atoms": "Si2–O1", "group": "OH", "length_ang": 1.671, "bond_order": 0.71, "charge": -0.95, "hydrogen_bonds_accepted": 0, "angle_from_the_leaving_atom": 87}, {"atoms": "Si2–O3", "group": "OH", "length_ang": 1.677, "bond_order": 0.69, "charge": -0.93, "hydrogen_bonds_accepted": 0, "angle_from_the_leaving_atom": 86}, {"atoms": "Si2–O4", "group": "OH", "length_ang": 1.662, "bond_order": 0.72, "charge": -0.95, "hydrogen_bonds_accepted": 0, "angle_from_the_leaving_atom": 87}, {"atoms": "Si2–O6", "group": "O(N)", "length_ang": 1.786, "bond_order": 0.54, "charge": -0.64, "hydrogen_bonds_accepted": 1, "angle_from_the_leaving_atom": 175}]}, {"point": "saddle 3", "what": "Between the two ends of its descents, Si2–N5 breaks.", "unstable_mode_per_cm": "77i", "that_mode_mostly_changes": ["Si2–N5"], "free_energy_at_25_C_kJ_per_mol": {"ωB97M-V": 15.5, "PBE0-D3(BJ)": 22.6, "r²SCAN-D4": 10.8, "LC-ωPBE-D3(BJ)": 24.9, "CCSD(T)": 19.4, "ωB97M-V in C-PCM": 16.9}, "energy_without_thermal_terms_by_ωB97M-V_kJ_per_mol": -47.6, "centre": "Si2", "centre's_charge": 1.9, "centre's_neighbours": [{"atoms": "Si2–N5", "group": "NH₃, which leaves", "length_ang": 2.604, "bond_order": 0.15, "charge": -0.82, "hydrogen_bonds_accepted": 0}, {"atoms": "Si2–O1", "group": "OH", "length_ang": 1.634, "bond_order": 0.77, "charge": -0.93, "hydrogen_bonds_accepted": 0, "angle_from_the_leaving_atom": 82}, {"atoms": "Si2–O3", "group": "OH", "length_ang": 1.651, "bond_order": 0.73, "charge": -0.91, "hydrogen_bonds_accepted": 0, "angle_from_the_leaving_atom": 76}, {"atoms": "Si2–O4", "group": "OH", "length_ang": 1.638, "bond_order": 0.75, "charge": -0.94, "hydrogen_bonds_accepted": 0, "angle_from_the_leaving_atom": 81}, {"atoms": "Si2–O6", "group": "O(N)", "length_ang": 1.699, "bond_order": 0.62, "charge": -0.68, "hydrogen_bonds_accepted": 0, "angle_from_the_leaving_atom": 172}]}, {"point": "the products' complex", "molecules": "SiH₅NO₄ + NH₃ + 3 H₂O", "free_energy_at_25_C_kJ_per_mol": {"ωB97M-V": -22.4, "PBE0-D3(BJ)": -25.8, "r²SCAN-D4": -34.5, "LC-ωPBE-D3(BJ)": -19.0, "CCSD(T)": -20.8, "ωB97M-V in C-PCM": -22.5}, "energy_without_thermal_terms_by_ωB97M-V_kJ_per_mol": -79.3, "centre": "Si2", "centre's_charge": 1.93, "centre's_neighbours": [{"atoms": "Si2–N5", "group": "NH₃, which leaves", "length_ang": 3.727, "bond_order": 0, "charge": -0.81, "hydrogen_bonds_accepted": 1}, {"atoms": "Si2–O1", "group": "OH", "length_ang": 1.634, "bond_order": 0.76, "charge": -0.95, "hydrogen_bonds_accepted": 0}, {"atoms": "Si2–O3", "group": "OH", "length_ang": 1.616, "bond_order": 0.8, "charge": -0.97, "hydrogen_bonds_accepted": 0}, {"atoms": "Si2–O4", "group": "OH", "length_ang": 1.629, "bond_order": 0.78, "charge": -0.94, "hydrogen_bonds_accepted": 0}, {"atoms": "Si2–O6", "group": "O(N)", "length_ang": 1.672, "bond_order": 0.65, "charge": -0.67, "hydrogen_bonds_accepted": 0}], "imaginary_modes_counted_as_real_per_cm": ["15i"]}], "barrier": {"at_25_C_kJ_per_mol": {"ωB97M-V": 50.3, "PBE0-D3(BJ)": 46.1, "r²SCAN-D4": 36.3, "LC-ωPBE-D3(BJ)": 50.9, "CCSD(T)": 55.6, "ωB97M-V in C-PCM": 60.4}, "range_over_the_methods_kJ_per_mol": 24.1, "that_range_as_percent_of_ωB97M-V's_barrier": 48, "by_ωB97M-V_it_runs": "from the separate reactants to saddle 1", "its_parts_by_ωB97M-V_kJ_per_mol": {"energy_in_a_vacuum": 0.4, "the_continuum": -29.0, "zero_point_energy": 22.4, "thermal_enthalpy": -5.3, "minus_T_times_entropy": 61.9}, "the_same_rise_by_the_structures'_B3LYP-D4_kJ_per_mol": 48.6}, "rates": [{"celsius": 25, "barrier_by_ωB97M-V_kJ_per_mol": 50.3, "log10_of_the_rate_per_second_with_1_mol_per_L_of_etchant": {"ωB97M-V": 4.0, "PBE0-D3(BJ)": 4.7, "r²SCAN-D4": 6.4, "LC-ωPBE-D3(BJ)": 3.9, "CCSD(T)": 3.1, "ωB97M-V in C-PCM": 2.2}, "log10_of_the_dilute_rate_constant_from_the_separate_reactants_by_ωB97M-V_L_per_mol_s": 4.0}, {"celsius": 80, "barrier_by_ωB97M-V_kJ_per_mol": 61.9, "log10_of_the_rate_per_second_with_1_mol_per_L_of_etchant": {"ωB97M-V": 3.7, "PBE0-D3(BJ)": 4.3, "r²SCAN-D4": 5.8, "LC-ωPBE-D3(BJ)": 3.6, "CCSD(T)": 2.9, "ωB97M-V in C-PCM": 2.2}}], "another_path": {"mechanism": "associative: the centre takes a new group, and the bond breaks afterwards", "points": ["the reactants' complex", {"point": "saddle 4", "what": "Between the two ends of its descents, Si2–O6 forms and H13 moves from N7 to O4.", "unstable_mode_per_cm": "153i", "that_mode_mostly_changes": ["N7–H13", "Si2–O6", "O4–H13"], "free_energy_at_25_C_kJ_per_mol": {"ωB97M-V": 61.4, "PBE0-D3(BJ)": 49.0, "r²SCAN-D4": 36.0, "LC-ωPBE-D3(BJ)": 57.9, "CCSD(T)": 68.3, "ωB97M-V in C-PCM": 67.4}, "energy_without_thermal_terms_by_ωB97M-V_kJ_per_mol": 0.4, "centre": "Si2", "centre's_charge": 1.89, "centre's_neighbours": [{"atoms": "Si2–N5", "group": "NH₃, which leaves", "length_ang": 1.866, "bond_order": 0.5, "charge": -0.78, "hydrogen_bonds_accepted": 0}, {"atoms": "Si2–O1", "group": "OH", "length_ang": 1.624, "bond_order": 0.79, "charge": -0.94, "hydrogen_bonds_accepted": 0, "angle_from_the_leaving_atom": 96}, {"atoms": "Si2–O3", "group": "OH", "length_ang": 1.622, "bond_order": 0.78, "charge": -0.94, "hydrogen_bonds_accepted": 0, "angle_from_the_leaving_atom": 99}, {"atoms": "Si2–O4", "group": "OH", "length_ang": 1.605, "bond_order": 0.87, "charge": -0.99, "hydrogen_bonds_accepted": 0, "angle_from_the_leaving_atom": 100}, {"atoms": "Si2–O6", "group": "O(N)", "length_ang": 2.77, "bond_order": 0.11, "charge": -0.65, "hydrogen_bonds_accepted": 2, "angle_from_the_leaving_atom": 174}], "other_changing_bonds": [{"atoms": "O4–H13", "length_ang": 1.093, "bond_order": 0.55}, {"atoms": "N7–H13", "length_ang": 1.435, "bond_order": 0.3}]}, "intermediate 2", "saddle 3", "the products' complex"], "barrier_at_25_C_kJ_per_mol": {"ωB97M-V": 61.4, "PBE0-D3(BJ)": 49.0, "r²SCAN-D4": 36.0, "LC-ωPBE-D3(BJ)": 57.9, "CCSD(T)": 68.3, "ωB97M-V in C-PCM": 67.4}}, "other_minima": [{"point": "intermediate 3", "what": "an adduct", "molecules": "SiH₇NO₄ + H₃NO + 2 H₂O", "free_energy_at_25_C_kJ_per_mol": {"ωB97M-V": 10.0, "PBE0-D3(BJ)": 6.9, "r²SCAN-D4": -0.7, "LC-ωPBE-D3(BJ)": 7.3, "CCSD(T)": 10.5, "ωB97M-V in C-PCM": 19.6}, "energy_without_thermal_terms_by_ωB97M-V_kJ_per_mol": -67.9, "centre": "Si2", "centre's_charge": 1.86, "centre's_neighbours": [{"atoms": "Si2–N5", "group": "NH₃, which leaves", "length_ang": 1.992, "bond_order": 0.4, "charge": -0.76, "hydrogen_bonds_accepted": 0}, {"atoms": "Si2–O1", "group": "OH", "length_ang": 1.681, "bond_order": 0.69, "charge": -0.93, "hydrogen_bonds_accepted": 0, "angle_from_the_leaving_atom": 85}, {"atoms": "Si2–O3", "group": "OH", "length_ang": 1.663, "bond_order": 0.71, "charge": -0.92, "hydrogen_bonds_accepted": 1, "angle_from_the_leaving_atom": 86}, {"atoms": "Si2–O4", "group": "OH", "length_ang": 1.682, "bond_order": 0.69, "charge": -0.93, "hydrogen_bonds_accepted": 0, "angle_from_the_leaving_atom": 84}, {"atoms": "Si2–O10", "group": "OH", "length_ang": 1.752, "bond_order": 0.59, "charge": -0.91, "hydrogen_bonds_accepted": 1, "angle_from_the_leaving_atom": 180}]}], "net_reaction": {"about": "That bond's reaction with the neutral reagent, between separate molecules in the continuum with no explicit water, each at 1 mol/L but for water, which is pure. Against eight measured equilibria, ωB97M-V's net reactions are 28 kJ/mol (109%) too favourable for the four in which HF replaces a borate's OH, and 6 (47%) off on average for the rest.", "smiles": "NO + N[Si](O)(O)O >> N + NO[Si](O)(O)O", "free_energy_at_25_C_kJ_per_mol": {"ωB97M-V": -30.4, "PBE0-D3(BJ)": -26.7, "r²SCAN-D4": -33.4, "LC-ωPBE-D3(BJ)": -25.4, "CCSD(T)": -32.0, "ωB97M-V in C-PCM": -33.1}, "energy_without_thermal_terms_by_ωB97M-V_kJ_per_mol": -32.9}, "other_saddles_or_held_points": {"about": "These are the structures' own B3LYP-D4 energies, with no thermal terms, above the reactants' complex. None is on the paths above.", "list": [{"between": ["the products' complex", "intermediate 1"], "is_a_saddle": true, "energy_kJ_per_mol": 38.3, "changing_bonds_ang": ["Si–N 2.46"]}, {"between": ["the reactants' complex", "an adduct"], "is_a_saddle": true, "energy_kJ_per_mol": 44.4, "changing_bonds_ang": ["Si–O 2.24"]}, {"between": ["intermediate 3", "an adduct"], "is_a_saddle": true, "energy_kJ_per_mol": 46.0, "changing_bonds_ang": ["O–H 1.44", "O–H 1.06", "N–H 1.33", "O–H 1.17"]}, {"between": ["intermediate 3", "an adduct"], "is_a_saddle": true, "energy_kJ_per_mol": 52.8, "changing_bonds_ang": ["Si–O 2.52"]}, {"between": ["the reactants' complex", "intermediate 3"], "is_a_saddle": true, "energy_kJ_per_mol": 52.9, "changing_bonds_ang": ["Si–O 1.95", "O–H 1.33", "O–H 1.11", "N–H 1.39", "O–H 1.14"]}, {"between": ["the reactants' complex", "an adduct"], "is_a_saddle": true, "energy_kJ_per_mol": 58.4, "changing_bonds_ang": ["Si–O 2.48"]}, {"between": ["the products' complex", "an adduct"], "is_a_saddle": true, "energy_kJ_per_mol": 60.5, "changing_bonds_ang": ["Si–N 2.69"]}, {"between": ["intermediate 2", "an adduct"], "is_a_saddle": true, "energy_kJ_per_mol": 66.2, "changing_bonds_ang": ["N–H 1.27", "O–H 1.25"]}]}, "starts_in_the_search": 10797, "doubts": ["Some of these results are doubtful; see the notes after them."], "series": ["Si–NH₂, with NH₂ or OH on the centre, in which what changes is the number of OH groups on the centre", "Si(OH)₃ bound to N, in which what changes is the group that leaves", "M(OH)₃–NH₂, in which what changes is the element M", "Si(OH)₃–NH₂ with each etchant"], "structures_ang": {"the separate cluster": ["N -0.417 1.092 0.897", "Si 0.075 -0.104 -0.197", "O 1.586 -0.743 -0.027", "O -1.065 -1.280 -0.042", "O 0.206 0.508 -1.717", "H -0.840 0.843 1.788", "H 0.068 1.985 0.951", "H 1.810 -1.150 0.822", "H -0.874 -2.156 -0.409", "H -0.549 1.004 -2.066"], "the reactants' complex": ["O -1.306 1.518 -0.960", "Si 0.123 1.008 -0.363", "O 1.181 2.235 -0.543", "O 0.678 -0.411 -0.762", "N -0.212 0.947 1.467", "O 3.244 -0.329 -1.372", "N 3.535 1.059 -1.207", "O -0.247 -2.659 0.223", "O -2.065 -1.256 1.613", "O -3.445 -0.009 -0.388", "H -2.113 0.952 -0.816", "H 2.112 1.911 -0.776", "H -1.458 -1.904 1.161", "H -0.908 0.203 1.691", "H -0.583 1.831 1.836", "H 0.120 -1.820 -0.200", "H 4.289 1.116 -0.515", "H 3.940 1.374 -2.094", "H 0.634 0.733 2.007", "H -3.064 -0.546 0.350", "H 2.266 -0.411 -1.149", "H -0.610 -3.180 -0.509", "H -3.674 -0.651 -1.078", "H -2.435 -1.712 2.383"], "saddle 1": ["O -1.489 0.549 -0.756", "Si -0.749 -0.923 -0.839", "O -1.657 -2.203 -0.297", "O 0.822 -1.033 -1.003", "N -1.316 -1.197 -2.634", "O -0.333 -0.719 1.469", "N 1.048 -0.845 1.603", "O 2.177 1.240 -1.050", "O 1.818 2.011 1.587", "O -1.011 1.775 1.712", "H -1.401 1.075 0.067", "H -1.541 -2.335 0.658", "H 1.479 0.059 1.883", "H -2.336 -1.182 -2.747", "H -0.938 -0.477 -3.260", "H 1.643 0.387 -1.086", "H 1.396 -1.082 0.635", "H 1.298 -1.576 2.282", "H -0.788 0.798 1.811", "H 1.769 1.824 -1.707", "H 1.945 1.822 0.626", "H 0.856 2.162 1.683", "H -1.702 1.969 2.363", "H -0.991 -2.099 -2.999"], "intermediate 1": ["O 0.667 1.898 -0.504", "Si -0.596 0.825 -0.191", "O -0.339 -0.558 0.595", "O -2.086 1.252 -0.824", "N -0.203 0.030 -1.947", "O -1.003 1.765 1.399", "N -0.877 0.965 2.530", "O 1.974 -1.775 0.276", "O -1.699 -2.713 -0.151", "O 3.115 0.495 -0.909", "H 0.809 2.536 0.210", "H -0.610 0.009 2.133", "H -2.661 1.701 -0.188", "H -0.848 -0.739 -2.152", "H 0.742 -0.365 -1.975", "H -0.272 0.695 -2.723", "H -1.766 0.923 3.048", "H -0.144 1.327 3.157", "H 1.075 -1.335 0.396", "H 1.820 -2.494 -0.354", "H -1.182 -1.901 0.125", "H -1.058 -3.263 -0.624", "H 2.806 -0.356 -0.521", "H 2.336 1.079 -0.805"], "saddle 2": ["O 0.681 1.936 -0.509", "Si -0.609 0.906 -0.188", "O -0.373 -0.509 0.607", "O -2.086 1.341 -0.838", "N -0.221 0.052 -1.907", "O -0.985 1.772 1.402", "N -0.870 0.878 2.485", "O 1.978 -1.762 0.295", "O -1.712 -2.712 -0.184", "O 3.119 0.506 -0.916", "H 0.840 2.580 0.197", "H -0.583 -0.099 1.800", "H -2.661 1.801 -0.209", "H -0.873 -0.714 -2.097", "H 0.721 -0.351 -1.924", "H -0.281 0.699 -2.699", "H -1.763 0.833 2.990", "H -0.142 1.208 3.129", "H 1.086 -1.333 0.417", "H 1.821 -2.497 -0.317", "H -1.211 -1.908 0.117", "H -1.031 -3.387 -0.319", "H 2.809 -0.337 -0.515", "H 2.345 1.097 -0.816"], "intermediate 2": ["O 2.133 1.633 -0.600", "Si 0.477 1.426 -0.512", "O -0.520 1.489 -1.859", "O -0.236 1.458 0.989", "N 0.345 3.391 -0.512", "O 0.574 -0.351 -0.656", "N 1.754 -0.974 -0.143", "O -1.793 -2.911 1.260", "O -1.372 -2.054 -1.283", "O -0.546 -0.812 2.500", "H 2.552 0.756 -0.460", "H 0.849 3.802 0.279", "H -0.339 0.593 1.452", "H -0.625 3.712 -0.446", "H 0.737 3.805 -1.362", "H -0.668 0.630 -2.280", "H 1.494 -1.392 0.757", "H 1.941 -1.757 -0.775", "H -2.747 -2.918 1.430", "H -1.700 -2.664 0.303", "H -0.990 -2.708 -1.887", "H -0.631 -1.415 -1.082", "H 0.303 -1.155 2.816", "H -0.991 -1.586 2.073"], "saddle 3": ["O 0.143 0.425 1.393", "Si 1.049 0.976 0.149", "O 2.601 1.452 0.449", "O 0.805 0.267 -1.308", "N 2.309 -1.264 0.563", "O 0.415 2.539 -0.056", "N -0.979 2.606 -0.383", "O -0.510 -2.242 1.575", "O -2.632 0.364 -0.716", "O -1.024 -1.773 -1.077", "H 0.010 -0.545 1.517", "H 2.732 2.413 0.443", "H -1.024 3.172 -1.236", "H 2.661 -1.352 1.518", "H 1.777 -2.114 0.366", "H 0.294 -0.574 -1.317", "H -2.010 1.140 -0.607", "H -1.397 3.185 0.352", "H -1.313 -2.378 -1.775", "H -0.771 -2.241 0.623", "H -1.342 -2.332 2.063", "H -3.205 0.603 -1.460", "H -1.712 -1.056 -1.021", "H 3.124 -1.271 -0.054"], "the products' complex": ["O -0.154 -0.487 0.901", "Si 0.844 -0.310 -0.380", "O 2.054 -1.379 -0.308", "O 0.045 -0.406 -1.796", "N 3.283 -1.802 2.011", "O 1.611 1.175 -0.332", "N 0.759 2.333 -0.340", "O -2.752 0.113 0.417", "O -2.004 2.396 -0.761", "O -2.417 -1.511 -1.769", "H -1.117 -0.275 0.808", "H 2.532 -1.539 0.589", "H 1.167 2.944 -1.055", "H 3.390 -0.938 2.550", "H 2.763 -2.455 2.604", "H -0.834 -0.869 -1.826", "H -1.015 2.319 -0.649", "H 0.940 2.800 0.555", "H -2.707 -1.042 -0.952", "H -3.437 0.227 1.093", "H -2.598 1.007 0.004", "H -2.153 2.346 -1.718", "H -2.422 -2.453 -1.539", "H 4.221 -2.194 1.896"], "saddle 4": ["O 1.452 0.999 1.488", "Si -0.033 0.341 1.433", "O -1.131 1.246 0.657", "O -0.200 -1.255 1.438", "N -0.502 0.733 3.196", "O 0.713 -0.494 -1.101", "N 0.582 -1.884 -0.842", "O -0.811 0.043 -3.099", "O 3.004 0.511 -0.634", "O -2.735 0.261 -1.221", "H 2.097 0.854 0.742", "H -1.732 0.856 -0.040", "H 0.111 -1.733 0.506", "H -0.483 1.742 3.390", "H -1.450 0.409 3.424", "H -0.071 -2.288 -1.524", "H 1.486 -2.345 -0.999", "H 0.131 0.293 3.876", "H -0.147 -0.134 -2.340", "H -0.542 0.889 -3.486", "H 2.149 0.022 -0.918", "H 3.666 -0.179 -0.476", "H -3.430 0.892 -1.464", "H -2.123 0.222 -2.005"], "intermediate 3": ["O 1.465 -1.317 -2.256", "Si 0.677 -0.172 -1.311", "O 0.738 -0.277 0.348", "O 0.224 1.279 -2.031", "N 2.474 0.679 -1.182", "O -1.212 -1.414 1.691", "N -2.319 -1.473 0.847", "O -1.285 0.801 3.234", "O 0.927 2.001 1.847", "O -0.903 -0.921 -1.410", "H 0.901 -2.054 -2.530", "H -0.020 -0.741 0.830", "H -0.721 1.337 -2.232", "H 2.454 1.531 -0.615", "H 3.158 0.052 -0.750", "H 2.845 0.939 -2.099", "H -2.771 -2.399 0.884", "H -3.033 -0.774 1.104", "H -0.557 1.324 2.840", "H -1.292 -0.029 2.686", "H 0.628 2.731 1.283", "H -2.003 -1.286 -0.141", "H -1.275 -1.022 -2.297", "H 0.901 1.204 1.262"]}, "notes_on_the_results": {"doubts": ["A side branch leads to intermediate 3, with another of the molecules bound to the centre. By a scan on the learned potential, with ωB97M-V's energy at its top, breaking the named bond from there, or one like it, is easier than returning to the path. That rival reaction may well be the main one, and the barrier leaves its branch out."]}, "run_times": ["search by a learned potential (OrbMol-v2) plus a model of solvation (24 atoms): 524 s on 32 vCPUs (AMD EPYC).", "convergence of saddles, with the descents to their ends, by B3LYP-D4 in C-PCM water, in PySCF, 12 runs (24 atoms): 298 to 639 s each on 8 vCPUs (AMD EPYC, Intel Xeon).", "relaxation of the lowest candidates by B3LYP-D4 in C-PCM water, in PySCF, 5 runs (24 atoms): 244 to 356 s each on 8 vCPUs (AMD EPYC, Intel Xeon).", "vibrations by B3LYP-D4 in C-PCM water, in PySCF, 9 runs (24 atoms): 406 to 846 s each on 16 vCPUs (AMD EPYC, Intel Xeon).", "def2-TZVPD single points in PySCF, in four functionals in SMD water, and in ωB97M-V also in C-PCM and a vacuum, 20 runs (4 to 24 atoms): 14 to 1,143 s each on 4 vCPUs (AMD EPYC, Intel Xeon).", "search by a learned potential (OrbMol-v2) plus a model of solvation, 3 runs (4 to 10 atoms): 14 to 237 s each on 4 vCPUs (AMD EPYC).", "relaxation of the lowest candidates by B3LYP-D4 in C-PCM water, in PySCF, 5 runs (4 to 14 atoms): 19 to 138 s each on 4 vCPUs (AMD EPYC, Intel Xeon).", "vibrations by B3LYP-D4 in C-PCM water, in PySCF, 5 runs (4 to 14 atoms): 12 to 194 s each on 4 vCPUs (AMD EPYC, Intel Xeon).", "search by a learned potential (OrbMol-v2) plus a model of solvation, 2 runs (11 to 14 atoms): 87 to 363 s each on 16 vCPUs (AMD EPYC)."]}